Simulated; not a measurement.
{"formula": "Y3Al5O12", "space_group": "Ia-3d", "property": "a dopant's or impurity's charge states, levels and formation energy", "of": {"defect": "Sn on Al's site", "site": ["Al", "16a", 0, 0, 0]}, "series": ["Guests on Al's site in Y3Al5O12 (Ia-3d)", "Sn on Al's site in different crystals"], "results": {"r²SCAN": {"method": {"name": "r²SCAN supercell at one k-point, searched from several starting structures in PBEsol, corrected for its size, and set against HSE06's band edges, with the energies of the states that are stable or nearly so from a larger supercell of 160 atoms", "program": "VASP 6.6.1 for the supercells and the alignment of the band edges, and our DFT code for the host's permittivities, gap in HSE06 and competing phases, with our own scripts for the search, the relaxations and the size correction", "known_error": "As it's run here, 16 levels of single donors were 0.12 eV from measured ones on average, or 39% of their mean depth. It gave no value for 4 more, which may be the harder ones. The tests of the method as it's run here weren't blind: the calculation, and our rules for which values count, were refined after results on those cases had been seen, though nothing was fitted to them. With earlier builds and no larger supercell, a blind test missed our pass mark on 20 donors, whose depths were 0.15 eV from measured ones on average (75% of the mean depth). Formation energies were checked only for 8 interstitial 3d metals in Si, and were 0.43 eV (16%) from measured ones on average, and mostly too low.", "formation_energies": "They are VASP's, all lowered by 0.15 eV, which is our DFT code's difference from it on single points at a charge of +1, each with its own elements. That is because VASP's PAW files here are lighter."}, "values": {"host_band_gap_in_HSE06_eV": 6.25, "stable_charges": null, "transition_levels": [{"charges": "+1/0", "above_valence_band_eV": null, "below_conduction_band_eV": null}, {"charges": "0/-1", "above_valence_band_eV": null, "below_conduction_band_eV": null}], "formation_energy_with_fermi_level_at_valence_band_top_eV": {"+1": 0.94, "0": null, "-1": 11.86}, "formation_energy_with_fermi_level_in_mid_gap_eV": 4.07, "growth_for_these_energies": {"chemical_potentials_from_elements_at_0_K_eV": {"Sn": 0.0, "Al": 0.0}}, "unpaired_electrons": {"+1": 0, "0": 1, "-1": 0}}, "bader_charges": {"method": "Bader's partition of r²SCAN's density in our DFT code, on VASP's structures and spins, in units of e. They are usually much smaller than formal charges.", "by_the_cell's_charge": {"+1": {"guest": 2.62, "atom_that_it_replaces": 2.61, "nearest_neighbours": [{"element": "O", "count": 6, "mean_charge": -1.53, "in_the_perfect_crystal": -1.64}]}, "−1": {"atom_that_it_replaces": 2.61, "nearest_neighbours": [{"element": "O", "count": 6, "mean_charge": -1.56, "in_the_perfect_crystal": -1.64}]}}}, "second_code": {"method": "Our DFT code repeated the stable states in r²SCAN as single points on VASP's structures and spins, with its own PAW files and its own energies of the elements. It then searched each for a lower electronic state, with the spin free and the atoms held. The structures, the band edges, any change in a larger supercell and any hydrogen-like estimate are taken from the first calculation, so those aren't checked. For a localised carrier only the closed shell at its structure was repeated, since its energy is taken from that.", "formation_energy_from_the_elements_in_mid_gap": {"VASP_eV": 4.22, "dft_eV": 4.07, "difference_as_percent": -3.6}, "search_by_charge": {"+1": "It found no state more than 0.05 eV lower.", "−1": "It found no state more than 0.05 eV lower."}}}, "HSE06": {"method": {"name": "HSE06 supercell at one k-point, with the atoms relaxed from where r²SCAN left them after a search in PBEsol, and corrected for its size, with r²SCAN's changes of energy in a larger supercell of 160 atoms", "program": "Our DFT code, after the semilocal runs in VASP 6.6.1, with our own scripts for the search, the relaxations and the size correction", "known_error": "As it's run here, 19 levels of single donors were 0.10 eV from measured ones on average, or 32% of their mean depth. It gave no value for 1 more, which may be the harder ones. The tests of the method as it's run here weren't blind: the calculation, and our rules for which values count, were refined after results on those cases had been seen, though nothing was fitted to them. With an earlier build of VASP, no larger supercell and the atoms held, a blind test missed our pass mark on 20 donors, whose depths were 0.13 eV from measured ones on average (59% of the mean depth)."}, "values": {"host_band_gap_eV": 6.28, "stable_charges": [1, -1], "transition_levels": [{"charges": "+1/-1", "above_valence_band_eV": 5.44, "below_conduction_band_eV": 0.85}]}}, "DD-RSH-CAM": {"method": {"name": "DD-RSH-CAM supercell at one k-point, with the atoms relaxed from where r²SCAN left them after a search in PBEsol, and corrected for its size, with r²SCAN's changes of energy in a larger supercell of 160 atoms", "program": "Our DFT code, after the semilocal runs in VASP 6.6.1, with our own scripts for the search, the relaxations and the size correction", "known_error": "As it's run here, 20 levels of single donors were 0.15 eV from measured ones on average, or 50% of their mean depth, and mostly too deep. The tests of the method as it's run here weren't blind: the calculation, and our rules for which values count, were refined after results on those cases had been seen, though nothing was fitted to them. With an earlier build of VASP, no larger supercell and the atoms held, a blind test missed our pass mark on 17 donors, whose depths were 0.19 eV from measured ones on average (79% of the mean depth)."}, "values": {"host_band_gap_eV": 8.08, "stable_charges": [1, -1], "transition_levels": [{"charges": "+1/-1", "above_valence_band_eV": 6.81, "below_conduction_band_eV": 1.27}]}}}, "formation_energy_from_the_elements_in_mid_gap": {"about": "The guest comes from its element at 0 K, and any atom that it replaces returns to its own, so no compound limits their chemical potentials. The Fermi level is in the middle of HSE06's gap, and each method has its own lowest charge there. The elements have r²SCAN's structures and magnetic orders in each method, but for weak moments and moves worth under 0.05 eV, and any change that r²SCAN found in a larger supercell is added in each. Unless it's noted otherwise, the r²SCAN and rev-vdW-DF2 values are VASP's, shifted by our DFT code's difference from it on single points in r²SCAN. The HSE06 value comes from the same code and supercells as its levels, with no dispersion forces. The rev-vdW-DF2 value comes from single points in VASP on r²SCAN's structures and spins, at each charge within 0.5 eV of the lowest in r²SCAN. HSE06's and rev-vdW-DF2's formation energies haven't been checked against measurements.", "r²SCAN": {"program": "VASP, shifted towards our DFT code", "charge": 1, "energy_eV": 4.07}, "HSE06": {"program": "our DFT code", "charge": 1, "energy_eV": 4.1, "by_charge_with_fermi_level_at_valence_band_top_eV": {"+1": 0.96, "−1": 11.84}}, "rev-vdW-DF2": {"program": "VASP, shifted towards our DFT code", "charge": 1, "energy_eV": 4.21}, "agreement": {"on_the_sign": "they agree", "spread_eV": 0.14, "spread_as_percent_of_the_mean_size": 3}}, "explaining_quantities": {"about": "These are for the first supercell, and the charges that came out stable, except those whose energy is only an estimate. Each functional relaxes from the last one's structure, and stops once it's predicted to gain under 8 meV more (16 in r²SCAN, after its first step), so distances may be a few hundredths of an Å off its own minimum, or still the last one's. One k-point can split bonds that should be equal, by as much as 6% for a soft centre in a narrow gap, and so a splitting of that size doesn't show a real distortion. A guest's move off its site may be false too. Orbitals are Kohn–Sham ones at the supercell's one k-point, which misses the band edges, and count from that functional's own valence-band top with no correction for the cell's charge, so they aren't transition levels. The nearest atoms needn't all be bonded.", "host_band_edges_on_r²SCAN's_structure_with_the_mean_potentials_aligned": {"r²SCAN": {"valence_band_top_eV": 0.0, "conduction_band_bottom_eV": 5.12}, "HSE06": {"valence_band_top_eV": -0.83, "conduction_band_bottom_eV": 5.42}}, "host_static_permittivity_in_r²SCAN_principal_values": [11.2, 11.2, 11.2], "r²SCAN": {"moments_and_shares": "within VASP's atomic spheres", "nearest_atoms_of_the_replaced_atom_Å": {"O": [1.92, 1.92, 1.92, 1.92, 1.92, 1.92]}, "by_charge": {"+1": {"is_settled": false, "no_atom_moved_in_this_functional": true, "nearest_atoms_Å": {"O": [2.04, 2.04, 2.04, 2.04, 2.04, 2.04]}, "guest_off_its_site_Å": 0.0, "largest_move_of_a_host_atom_Å": 0.12, "the_cell's_moment_μB": 0, "highest_filled_orbital": {"eV": -0.15, "percent_on_the_guest": 0}, "lowest_empty_orbital": {"eV": 5.29, "percent_on_the_guest": 1}}, "0": {"is_settled": false, "nearest_atoms_Å": {"O": [2.17, 2.17, 2.17, 2.17, 2.17, 2.17]}, "guest_off_its_site_Å": 0.0, "largest_move_of_a_host_atom_Å": 0.27, "percent_of_the_trapped_carrier_on_the_guest": 43}, "-1": {"is_settled": false, "nearest_atoms_Å": {"O": [2.31, 2.31, 2.32, 2.32, 2.32, 2.33]}, "guest_off_its_site_Å": 0.02, "largest_move_of_a_host_atom_Å": 0.44, "the_cell's_moment_μB": 0, "highest_filled_orbital": {"eV": 3.52, "percent_on_the_guest": 42}, "lowest_empty_orbital": {"eV": 5.42, "percent_on_the_guest": 0}}}}, "HSE06": {"moments_and_shares": "Hirshfeld's and Voronoi's, in our DFT code", "nearest_atoms_of_the_replaced_atom_Å": {"O": [1.93, 1.93, 1.92, 1.93, 1.93, 1.93]}, "by_charge": {"+1": {"nearest_atoms_Å": {"O": [2.02, 2.02, 2.02, 2.02, 2.02, 2.02]}, "guest_off_its_site_Å": 0.0, "largest_move_of_a_host_atom_Å": 0.1, "the_cell's_moment_μB": 0, "highest_filled_orbital": {"eV": -0.16, "percent_on_the_guest": 0}, "lowest_empty_orbital": {"eV": 6.49, "percent_on_the_guest": 0}}, "-1": {"nearest_atoms_Å": {"O": [2.3, 2.3, 2.3, 2.31, 2.31, 2.32]}, "guest_off_its_site_Å": 0.01, "largest_move_of_a_host_atom_Å": 0.43, "the_cell's_moment_μB": 0, "highest_filled_orbital": {"eV": 3.98, "percent_on_the_guest": 35}, "lowest_empty_orbital": {"eV": 6.59, "percent_on_the_guest": 0}}}}, "DD-RSH-CAM": {"moments_and_shares": "Hirshfeld's and Voronoi's, in our DFT code", "nearest_atoms_of_the_replaced_atom_Å": {"O": [1.92, 1.92, 1.92, 1.92, 1.92, 1.92]}, "by_charge": {"+1": {"nearest_atoms_Å": {"O": [2.02, 2.02, 2.02, 2.02, 2.02, 2.02]}, "guest_off_its_site_Å": 0.0, "largest_move_of_a_host_atom_Å": 0.1, "the_cell's_moment_μB": 0, "highest_filled_orbital": {"eV": -0.17, "percent_on_the_guest": 0}, "lowest_empty_orbital": {"eV": 8.29, "percent_on_the_guest": 0}}, "-1": {"nearest_atoms_Å": {"O": [2.3, 2.3, 2.3, 2.32, 2.32, 2.32]}, "guest_off_its_site_Å": 0.01, "largest_move_of_a_host_atom_Å": 0.44, "the_cell's_moment_μB": 0, "highest_filled_orbital": {"eV": 4.56, "percent_on_the_guest": 38}, "lowest_empty_orbital": {"eV": 8.39, "percent_on_the_guest": 0}}}}}, "structure": {"host": {"relaxed_in": "r²SCAN", "relaxed_by": "our DFT code", "cell": {"a": 12.01}, "sites": [["Y", "24c", 0.125, 0, 0.25], ["Al", "16a", 0, 0, 0], ["Al", "24d", 0.375, 0, 0.25], ["O", "96h", 0.0307, 0.0504, 0.649]], "starting_structure": "a measured one from the Crystallography Open Database"}, "defect_in_r²SCAN": {"supercell_vectors_Å": [[6.005, 6.005, -6.005], [6.005, 6.005, 6.005], [6.005, -6.005, -6.005]], "the_16_nearest_atoms_from_the_guest_by_charge_Å": {"+1, not settled": [["O", -0.37, 0.66, 1.89], ["O", -0.66, -1.89, 0.37], ["O", -1.89, 0.37, -0.66], ["O", 1.89, -0.37, 0.66], ["O", 0.66, 1.89, -0.37], ["O", 0.37, -0.66, -1.89], ["Al", -1.52, -0.01, 3.06], ["Al", 0.01, -3.06, 1.52], ["Al", -3.06, 1.52, 0.01], ["Al", -0.01, 3.06, -1.52], ["Al", 1.52, 0.01, -3.07], ["Al", 3.07, -1.52, -0.01], ["Y", 1.53, 0.02, 3.09], ["Y", 0.03, 3.09, 1.53], ["Y", -3.09, -1.53, -0.03], ["Y", -0.02, -3.09, -1.53]], "0, not settled": [["O", -0.37, 0.76, 2.0], ["O", -2.0, 0.37, -0.76], ["O", -0.76, -2.0, 0.37], ["O", 0.76, 2.0, -0.37], ["O", 2.0, -0.37, 0.76], ["O", 0.37, -0.76, -2.0], ["Y", -0.04, -3.07, -1.52], ["Y", 1.52, 0.04, 3.07], ["Y", 3.07, 1.52, 0.04], ["Y", -3.08, -1.52, -0.04], ["Y", 0.04, 3.07, 1.52], ["Y", -1.52, -0.04, -3.08], ["Al", 1.52, -0.01, -3.09], ["Al", -1.52, 0.01, 3.09], ["Al", 3.09, -1.52, 0.01], ["Al", -0.01, -3.09, 1.52]], "-1, not settled": [["O", 2.11, -0.38, 0.84], ["O", 0.38, -0.87, -2.11], ["O", -0.84, -2.13, 0.36], ["O", -0.35, 0.85, 2.13], ["O", 0.88, 2.12, -0.38], ["O", -2.13, 0.35, -0.87], ["Y", 0.07, 3.05, 1.5], ["Y", -1.5, -0.07, -3.07], ["Y", 3.07, 1.5, 0.05], ["Y", -3.06, -1.53, -0.06], ["Y", 1.53, 0.04, 3.06], ["Y", -0.04, -3.08, -1.52], ["Al", -3.12, 1.5, -0.04], ["Al", 0.04, 3.11, -1.52], ["Al", -1.51, 0.02, 3.13], ["Al", 1.53, -0.04, -3.12]]}}}, "notes": {"on all the methods": ["Charges from +1 to −1 were calculated, in a supercell of 80 atoms whose images lie 10.4 Å apart. There, at one mean-value k-point, away from Γ, VASP relaxed 29 defect structures with PBEsol, and then, with r²SCAN, the best at each charge that the defect held. A relaxation stops, often at its first step in the second functional, once it is predicted to gain under 4 meV more in the first or 8 meV in the second (16 after its first step), and that gain is counted. One that runs out of steps may have up to 50 meV left. The size correction (after Kumagai and Oba) uses a static permittivity of 11.2. Of the structures in PBEsol, 8 began from random distortions on the reported site, at charges of +1 and −1. Where PBEsol left other forms near the best there, the lowest few were relaxed in r²SCAN too. That stage found no clearly lower state that is counted. Each of two sites of Al had its own search through the charges. The numbers here are for the site Al1, on which the defect costs least in r²SCAN, to within 0.05 eV, at a charge of 0.", "The levels on the other site are only for information, and are from r²SCAN's energies in the first supercell, counted from HSE06's valence-band top. On Al2 it costs 1.24 eV more in mid-gap, and has (+1/0) at 4.91 eV; (0/−1) at 5.00 eV.", "Only the nearest neighbours are listed, so longer bonds may be left out.", "An element's sites are numbered in the order in which the structure lists them.", "Every value leaves out spin–orbit coupling, which in r²SCAN hardly changes the host's gap.", "The host was relaxed with its symmetry kept. On a coarser k-mesh that both codes took, VASP's gap with the supercell's PAW files differs from our DFT code's in HSE06 by +0.012 eV (+0.2%).", "DD-RSH-CAM's share of exact exchange comes from the electronic permittivity in r²SCAN, and wasn't made self-consistent.", "The search can still miss a lower structure. In 91 settled defects of a random sample, twelve further random starting structures at each charge that they held lowered the least energy at some Fermi level by over 0.1 eV in 11, in r²SCAN's first supercell. The median of those falls was 0.4 eV (17% of the gap), and the largest 1.9 eV. Counting unstable charges too, 27 of 424 states fell by over 0.1 eV. This record's values include no such further random structures.", "To scale any error here, 0.1 eV is 1.6% of this crystal's gap in HSE06. The tests and other runs of ours that the methods' notes cite mostly used earlier builds of the programs."], "on r²SCAN": ["Aligned by the mean electrostatic potential, HSE06's valence-band top lies 0.83 eV below r²SCAN's, and its conduction-band bottom 0.31 eV above r²SCAN's, whose gap is 5.12 eV with the supercell's settings. Unless it is said below, a deep level stays put while those edges move, so its depth changes by that edge's shift.", "With r²SCAN, VASP also relaxed the states that are stable or nearly so in a larger supercell, of 160 atoms whose images lie 12.0 Å apart, and corrected them likewise. That changed their energies by −0.01 eV at +1, −0.07 eV at 0 with the electron trapped and −0.21 eV at −1. The results include those changes, while the structures and the relaxation that follows a capture are the first cell's. Any other charge takes the change of the nearest one that was repeated without a trapped carrier. Counting from the valence-band top, the first cell alone gave (+1/0) at 5.26 eV; (0/−1) unsettled at 5.86 eV. Not all of that is settled.", "The charges' crossing (+1/−1) lies 5.46 eV above the valence-band top.", "At a charge of +1, it has 6 O at 2.04 Å, where Al had 6 O at 1.92 Å. At a charge of −1, it has 6 O at 2.32 Å, where Al had 6 O at 1.92 Å. At a charge of 0 the defect has the localised electron. 43% of its orbital is on one Sn, with 46% in all on six O nearby. The Sn's 6 bonds to O, of 2.04 Å, lengthen by 0.13 Å.", "The following capture's numbers are only for information, and aren't settled, since the energy of one of its two charges isn't. At a charge of 0 the defect can capture a hole from the valence-band top, which frees 5.21 eV. The atoms then move, by 1.7 amu^½ Å in mass-weighted distance, and give 1.62 eV to phonons, so the emission peaks at 3.59 eV. Of that relaxation, 0.42 eV is the correction for the cell's size, mostly for the ions' polarisation beyond it. The motion and its forces are only those within the cell. By the forces that set off that motion, the phonons' mean energy is 71 meV, and so the Huang–Rhys factor is 23. That makes the band 0.80 eV wide at half its height in the cold, and 0.85 eV at 300 K. The two states' parabolas cross 2.0 eV up, which is the classical barrier to capture without light. Any error in HSE06's gap passes into these energies.", "At a charge of 0 the electron is loosely trapped. In our tests such ones came out up to 1.1 eV deeper than in HSE06, so that charge's energy and levels aren't settled.", "These numbers aren't settled, and are only for information. The charges that came out stable are +1, 0 and −1. With the Fermi level at the valence-band top, the formation energy came out at 6.15 eV at a charge of 0. A localised carrier's energy is from an orbital of the distorted cell without it, and moves with its band edge from r²SCAN to HSE06. Counted from the valence-band top, the runs put the level (+1/0) at 5.21 eV and the level (0/−1) at 5.71 eV.", "HSE06 often makes so wide a gap too narrow, by a few tenths of an eV or, in the widest, by over 2 eV, so levels may lie further from one edge or both than is given, and one just inside the true gap may be missed. The edges' error also passes into the formation energies of charged states, and of those with a shallow or localised carrier.", "The formation energies count from the elements at 0 K, and not from a real growth, since a compound that limits that is held out so that predictions can be checked on it. So they don't tell how readily the defect forms, and may be below zero."], "on HSE06": ["Our DFT code then relaxed the perfect cell and four of the defect's structures in HSE06, on the same lattice. The perfect cell's atoms moved by up to 0.01 Å, which gained 0.02 eV, and the defect's structures were given the same moves beforehand. The valence-band top and the gap of 6.28 eV are HSE06's by our DFT code for the crystal's own cell, whose atoms were relaxed likewise, but on a k-mesh and with its symmetry kept. That widened the gap by 0.03 eV.", "At each structure's end our DFT code searched for a lower electronic state, with the net spin free. The atoms were held in that search, so it can miss a state that is lower only once they have moved. For the states that count it found none more than 0.03 eV lower.", "With r²SCAN, VASP also relaxed the states that are stable or nearly so in a larger supercell, of 160 atoms whose images lie 12.0 Å apart, and corrected them likewise. That changed their energies by −0.01 eV at +1, −0.07 eV at 0 and −0.21 eV at −1. HSE06 wasn't run in that cell, and its energies at those charges are given the same changes. Any other charge takes the change of the nearest one that was repeated without a trapped carrier. Where its own electron is spread and not trapped, that state takes the change of the one without it.", "As the Fermi level rises through the gap, the defect's charge goes from +1 to −1. (+1/−1) lies 5.44 eV above the valence-band top and 0.85 eV below the conduction-band bottom. It takes more than one electron at once (negative U), and there the charge 0 lies 0.40 eV higher.", "Counting from the valence-band top, the study from r²SCAN's energies, in HSE06's gap of 6.25 eV on r²SCAN's structure, has (+1/0) at 5.21 eV; (0/−1) unsettled at 5.71 eV. That study's energy at a charge of 0 isn't plain r²SCAN's, whose self-interaction tends to spread a carrier. The trapped electron's energy is taken from its orbital, as calculated in the same structure without that carrier. Not all of that study's levels are settled.", "At a charge of +1, it has 6 O at 2.02 Å, where Al had 6 O at 1.93 Å. At a charge of −1, it has 6 O at 2.31 Å, where Al had 6 O at 1.93 Å.", "The defect's own relaxation in HSE06 gained 0.01 eV at +1, 0.01 eV at 0 and 0.02 eV at −1. With self-interaction taken out, the study in r²SCAN traps an electron 1.04 eV from the conduction-band bottom, at a charge of 0. Methods can differ by half an eV or more on such a carrier, even on one structure.", "The following capture's numbers are only for information, and aren't settled, since one of its two states isn't counted as stable. At a charge of −1 the defect can capture a hole from the valence-band top, which frees 5.04 eV. Of that relaxation, 0.41 eV is the correction for the cell's size, mostly for the ions' polarisation beyond it. The motion and its forces are only those within the cell. By the forces that set off that motion, the phonons' mean energy is 64 meV, and so the Huang–Rhys factor is 23. That makes the band 0.72 eV wide at half its height in the cold, and 0.78 eV at 300 K. The two states' parabolas cross 2.2 eV up, which is the classical barrier to capture without light. Any error in HSE06's gap passes into these energies. This capture is at the level (0/−1), 5.04 eV above the valence-band top and 1.25 eV below the conduction-band bottom. That isn't among the levels above, since the state at a charge of 0 misses being stable by 0.40 eV where it comes nearest. In that state, with one unpaired electron and 35% of the atoms' spin on one Sn, it has 6 O at 2.16 Å, where Al had 6 O at 1.93 Å.", "HSE06 often makes so wide a gap too narrow, by a few tenths of an eV or, in the widest, by over 2 eV, so levels may lie further from one edge or both than is given, and one just inside the true gap may be missed."], "on DD-RSH-CAM": ["Our DFT code then relaxed the perfect cell and four of the defect's structures in DD-RSH-CAM, on the same lattice. The perfect cell's atoms moved by up to 0.02 Å, which gained 0.08 eV, and the defect's structures were given the same moves beforehand. The valence-band top and the gap of 8.08 eV are DD-RSH-CAM's by our DFT code for the crystal's own cell, whose atoms were relaxed likewise, but on a k-mesh and with its symmetry kept. That widened the gap by 0.01 eV. DD-RSH-CAM's share of exact exchange falls from 100% at short range to 29% at long range, which is the inverse of the crystal's electronic permittivity, and is half way between at 0.3 Å.", "At each structure's end our DFT code searched for a lower electronic state, with the net spin free. The atoms were held in that search, so it can miss a state that is lower only once they have moved. For the states that count it found none more than 0.03 eV lower.", "With r²SCAN, VASP also relaxed the states that are stable or nearly so in a larger supercell, of 160 atoms whose images lie 12.0 Å apart, and corrected them likewise. That changed their energies by −0.01 eV at +1, −0.07 eV at 0 and −0.21 eV at −1. DD-RSH-CAM wasn't run in that cell, and its energies at those charges are given the same changes. Any other charge takes the change of the nearest one that was repeated without a trapped carrier. Where its own electron is spread and not trapped, that state takes the change of the one without it.", "As the Fermi level rises through the gap, the defect's charge goes from +1 to −1. (+1/−1) lies 6.81 eV above the valence-band top and 1.27 eV below the conduction-band bottom. It takes more than one electron at once (negative U), and there the charge 0 lies 0.47 eV higher.", "Counting from the valence-band top, the study from r²SCAN's energies, in HSE06's gap of 6.3 eV, has (+1/0) at 5.21 eV; (0/−1) unsettled at 5.71 eV. That puts (+1/0) 1.04 eV below HSE06's conduction-band bottom. That study's energy at a charge of 0 isn't plain r²SCAN's, whose self-interaction tends to spread a carrier. The trapped electron's energy is taken from its orbital, as calculated in the same structure without that carrier. Not all of that study's levels are settled.", "At a charge of +1, it has 6 O at 2.02 Å, where Al had 6 O at 1.92 Å. At a charge of −1, it has 6 O at 2.30 to 2.32 Å, where Al had 6 O at 1.92 Å.", "The defect's own relaxation in DD-RSH-CAM gained 0.03 eV at +1, 0.02 eV at 0 and 0.02 eV at −1. With self-interaction taken out, the study in r²SCAN traps an electron 1.04 eV from the conduction-band bottom, at a charge of 0. Methods can differ by half an eV or more on such a carrier, even on one structure.", "The following capture's numbers are only for information, and aren't settled, since one of its two states isn't counted as stable. At a charge of −1 the defect can capture a hole from the valence-band top, which frees 6.34 eV. The atoms then move, by 1.9 amu^½ Å in mass-weighted distance, and give 1.58 eV to phonons, so the emission peaks at 4.76 eV. Of that relaxation, 0.42 eV is the correction for the cell's size, mostly for the ions' polarisation beyond it. The motion and its forces are only those within the cell. By the forces that set off that motion, the phonons' mean energy is 65 meV, and so the Huang–Rhys factor is 24. That makes the band 0.75 eV wide at half its height in the cold, and 0.82 eV at 300 K. The two states' parabolas cross 3.6 eV up, which is the classical barrier to capture without light. Any error in DD-RSH-CAM's gap passes into these energies. This capture is at the level (0/−1), 6.34 eV above the valence-band top and 1.74 eV below the conduction-band bottom. That isn't among the levels above, since the state at a charge of 0 misses being stable by 0.47 eV where it comes nearest. In that state, with one unpaired electron and 36% of the atoms' spin on one Sn, it has 6 O at 2.16 Å, where Al had 6 O at 1.92 Å.", "In our tests on oxides of Zn, Cd or main-group metals, DD-RSH-CAM's gap was usually wider than the measured one, in nine of them by 0.7 eV on average. So this gap may be too wide, and levels may lie nearer one edge or both than is given."]}, "run_times": ["HSE06 single point, with a search for lower states, in our DFT code, 2 runs (80 atoms): 205 to 787 s each on 8 vCPUs (AMD EPYC, Intel Xeon).", "HSE06 relaxation, with a search for lower states, in our DFT code, 5 runs (80 atoms): 130 to 829 s each on 8 vCPUs (AMD EPYC, Intel Xeon).", "HSE06 band edges of the host in our DFT code (80 atoms): 66 s on 16 vCPUs (AMD EPYC).", "HSE06 relaxation of the host's own cell in our DFT code (80 atoms): 94 s on 8 vCPUs (AMD EPYC).", "HSE06 band edges of the host in our DFT code (80 atoms): 434 s on 8 vCPUs (Intel Xeon).", "DD-RSH-CAM single point, with a search for lower states, in our DFT code, 2 runs (80 atoms): 325 to 441 s each on 8 vCPUs (AMD EPYC).", "DD-RSH-CAM relaxation, with a search for lower states, in our DFT code, 5 runs (80 atoms): 237 to 2,383 s each on 8 vCPUs (AMD EPYC, Intel Xeon).", "DD-RSH-CAM band edges of the host in our DFT code (80 atoms): 80 s on 16 vCPUs (AMD EPYC).", "DD-RSH-CAM relaxation of the host's own cell in our DFT code (80 atoms): 570 s on 8 vCPUs (Intel Xeon).", "DD-RSH-CAM band edges of the host in our DFT code (80 atoms): 540 s on 8 vCPUs (Intel Xeon).", "HSE06 single point of a reference in our DFT code, 2 runs (1 to 2 atoms): 11 to 22 s each on 8 vCPUs (AMD EPYC).", "r²SCAN single point, with a search for lower states, in our DFT code, 4 runs (80 atoms): 51 to 141 s each on 8 vCPUs (AMD EPYC, Intel Xeon).", "r²SCAN single point of a reference in our DFT code, 2 runs (1 to 2 atoms): 3 s each on 8 vCPUs (AMD EPYC)."]}